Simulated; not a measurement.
{"reaction": "IrF6 + SiH4 → IrHF5 + SiH3F", "what": "Exchange of F in iridium hexafluoride with SiH4, giving the hydride and SiH3–F, in the gas", "about": "Each species is calculated as one uncharged molecule in vacuum, in its lowest form found, whatever its form in a real solid, liquid or vapour. Molecules are chosen to fill series, and some have never been made.", "series": ["Exchange of F in MF6 with SiH4, giving the hydride and SiH3–F, in the gas", "Exchange of F in IrF6 with a co-reactant, in the gas"], "method": {"program": "The DFT code, in Gaussian basis sets, with all electrons and scalar relativity (X2C).", "structures": "Shapes, conformers and spins were searched with the learned potential OrbMol-v2. The lowest few of each spin were then relaxed in PBE0-D3(BJ), which also gave the harmonic vibrations. That used x2c-TZVPPall on C and H, and the energies' basis on other atoms.", "energies": "Single points on those structures, each with a search for lower electronic states, in x2c-TZVPPall (quadruple zeta from K on) with added diffuse functions, and with no counterpoise correction. Open shells are unrestricted, and so is a singlet where that lowers it. Each species has the spin that is lowest in ωB97M-V, which is the main method. ωB97M(2) is a double hybrid. Its second-order term can fail badly for a partly filled d shell, above all in the first row.", "CCSD(T)": "On restricted Hartree–Fock orbitals, in x2c-TZVPPall, plus MP2's change on going to x2c-QZVPPall with added diffuse functions. Hf to Hg instead have cc-pwCVTZ-PP and cc-pwCVQZ-PP, with core potentials. The valence is correlated, with any shells just under it, and the rest is frozen. It isn't extrapolated to a complete basis.", "thermal_terms": "An ideal gas at 1 bar, of rigid rotors with PBE0-D3(BJ)'s unscaled harmonic vibrations. The entropy of modes under about 100 cm⁻¹ is damped by Grimme's formula. Only one conformer counts, so entropies and free energies of floppy molecules are rough. All the methods share these terms, and the spin–orbit shift.", "charges_and_bond_orders": "Intrinsic charges and spin populations come from the DFT code's own form of intrinsic atomic orbitals, and bond orders are Wiberg–Mayer indices in similar orbitals.", "spin_orbit_coupling": "Its shift is that of self-consistent two-component PBE0, in a triple-zeta basis with spin–orbit core potentials on heavy atoms. A light degenerate radical has its first-order lowering instead, and a free F, Cl or Br atom has its hydride's shift plus that lowering (an atom's from the DFT code's built-in PBE atom)."}, "check_against_measurements": "This reaction counts as unchecked, as the check had too few cases like it. On 30 measured exchange enthalpies (nearly all the mean, per ligand, of replacing all of a centre's halides, methyls or hydrides with HF or water), ωB97M-V is off by a mean of 5 kJ/mol (11%), and passes the marks that were set beforehand.", "check_of_the_search": "Of 139 random reactions that were searched again, with 2.5 times the effort and other random starts, 0 of 263 species and 2 of 32 saddles came out over 4 kJ/mol lower. The largest fall in a barrier was 41 kJ/mol (13%). The reaction enthalpies moved by a mean of 0.1 kJ/mol (0.04%). That leaves out 1 whose repeat hadn't ended.", "products_less_reactants": {"enthalpy_at_298_K_kJ_per_mol": {"ωB97M-V": -135.5, "PBE0-D3(BJ)": -124.4, "r²SCAN-D4": -112.2, "ωB97M(2)": -127.9, "CCSD(T)": -141.2}, "agreement": "The 5 values agree on its sign. They span 29 kJ/mol, or 21% of ωB97M-V's.", "its_parts_kJ_per_mol": {"ωB97M-V electronic energy": -138.0, "spin–orbit shift": 0.1, "PBE0-D3(BJ) zero-point energy": 3.0, "heating to 298 K": -0.6}, "PBE0-D3(BJ)_entropy_at_298_K_J_per_mol_K": 43, "ωB97M-V_Gibbs_energy_at_1_bar_kJ_per_mol": {"298 K": -148, "500 K": -156, "700 K": -164}, "D3(BJ)_dispersion's_part_of_PBE0's_value_kJ_per_mol": 0.4}, "barrier": {"path": "One step, in the reactant's spin, in which one molecule of silane passes a hydrogen to the centre and takes the ligand, through a four-membered ring. No other mechanism was searched, and one may be faster. Oxidative addition followed by reductive elimination, a common path on a centre with d electrons to spare, wasn't searched.", "no_result": "In 48 tries the learned potential OrbMol-v2 found no saddle point that joins these reactants and products. That doesn't show that there is none."}, "species": [{"species": "IrF6", "name": "iridium hexafluoride", "formula": "F6Ir", "spin": "quartet", "⟨S²⟩_in_ωB97M-V": 3.759, "spins_tried": ["doublet", "quartet"], "electronic_energies_of_other_low_spins_over_this_one_kJ_per_mol": {"broken-symmetry doublet (a mixture of spins, with ⟨S²⟩ = 1.75 in ωB97M-V)": {"ωB97M-V": 51.6, "PBE0-D3(BJ)": 49.5, "r²SCAN-D4": 44.0, "ωB97M(2)": 48.1}}, "starts_relaxed": {"by the learned potential": 34, "by DFT, until clearly higher": 10}, "in_PBE0-D3(BJ)": {"bonds_to_the_centre": [{"ligand": "F", "count": 6, "distances_Å": {"Ir–F": 1.831}, "bond_order": 0.69, "relaxed_force_constant_N_per_m": 518, "ligand's_intrinsic_charge_e": -0.42}], "angles_degrees": {"F–Ir–F": [90, 180]}, "centre's_charge_e": {"intrinsic": 2.49, "Bader": 2.88}, "centre's_intrinsic_spin_population": 1.83, "dipole_moment_D": 0.0, "highest_filled_level_eV": -11.24, "orbital_gap_eV": 4.1, "zero_point_energy_kJ_per_mol": 39.3, "entropy_at_298_K_J_per_mol_K": 355, "strongest_harmonic_infrared_bands_[cm⁻¹,km/mol]": [[284, 45], [734, 574]], "atoms_Å": "Ir 0.000 0.000 0.000; F -1.468 0.773 -0.775; F -0.456 -1.611 -0.741; F 0.456 1.611 0.742; F 1.468 -0.773 0.776; F 0.995 0.401 -1.484; F -0.994 -0.402 1.484"}}, {"species": "SiH4", "name": "silane", "formula": "H4Si", "smiles": "[SiH4]", "spin": "singlet"}, {"species": "IrHF5", "name": "pentafluorohydridoiridium", "formula": "HF5Ir", "spin": "quartet", "⟨S²⟩_in_ωB97M-V": 3.762, "spins_tried": ["doublet", "quartet"], "electronic_energies_of_other_low_spins_over_this_one_kJ_per_mol": {"broken-symmetry doublet (a mixture of spins, with ⟨S²⟩ = 1.76 in ωB97M-V)": {"ωB97M-V": 52.6, "PBE0-D3(BJ)": 50.0, "r²SCAN-D4": 44.3, "ωB97M(2)": 48.6}}, "starts_relaxed": {"by the learned potential": 34, "by DFT, until clearly higher": 10}, "in_PBE0-D3(BJ)": {"bonds_to_the_centre": [{"ligand": "H", "count": 1, "distances_Å": {"Ir–H": 1.592}, "bond_order": 0.69, "relaxed_force_constant_N_per_m": 306, "ligand's_intrinsic_charge_e": -0.08}, {"ligand": "F", "count": 4, "distances_Å": {"Ir–F": 1.832}, "bond_order": 0.71, "relaxed_force_constant_N_per_m": 508, "ligand's_intrinsic_charge_e": -0.41}, {"ligand": "F", "count": 1, "distances_Å": {"Ir–F": 1.915}, "bond_order": 0.52, "relaxed_force_constant_N_per_m": 384, "ligand's_intrinsic_charge_e": -0.5}], "angles_degrees": {"F–Ir–F": [90, 92, 93, 175], "F–Ir–H": [87, 180]}, "centre's_charge_e": {"intrinsic": 2.23, "Bader": 2.5}, "centre's_intrinsic_spin_population": 1.92, "dipole_moment_D": 1.94, "highest_filled_level_eV": -10.87, "orbital_gap_eV": 3.97, "zero_point_energy_kJ_per_mol": 52.1, "entropy_at_298_K_J_per_mol_K": 364, "strongest_harmonic_infrared_bands_[cm⁻¹,km/mol]": [[135, 12], [257, 27], [615, 126], [702, 260], [756, 128]], "atoms_Å": "Ir 0.000 0.000 0.000; H 1.443 0.487 -0.462; F -0.588 0.416 -1.684; F -1.736 -0.589 0.553; F -0.321 1.722 0.534; F 0.470 -1.672 -0.581; F 0.737 -0.365 1.637"}}, {"species": "SiH3F", "name": "fluorosilane", "formula": "H3FSi", "spin": "singlet", "starts_relaxed": {"by the learned potential": 16, "by DFT, until clearly higher": 3}, "in_PBE0-D3(BJ)": {"bonds_to_the_centre": [{"ligand": "H", "count": 3, "distances_Å": {"Si–H": 1.481}, "bond_order": 0.93, "relaxed_force_constant_N_per_m": 290, "ligand's_intrinsic_charge_e": -0.15}, {"ligand": "F", "count": 1, "distances_Å": {"Si–F": 1.601}, "bond_order": 0.66, "relaxed_force_constant_N_per_m": 518, "ligand's_intrinsic_charge_e": -0.57}], "angles_degrees": {"F–Si–H": [108], "H–Si–H": [111]}, "centre's_charge_e": {"intrinsic": 1.01, "Bader": 2.88}, "dipole_moment_D": 1.3, "highest_filled_level_eV": -9.79, "orbital_gap_eV": 9.32, "zero_point_energy_kJ_per_mol": 71.4, "entropy_at_298_K_J_per_mol_K": 239, "strongest_harmonic_infrared_bands_[cm⁻¹,km/mol]": [[717, 103], [871, 65], [954, 155], [979, 183], [2250, 287]], "atoms_Å": "Si 0.000 0.000 0.000; H 0.004 1.118 -0.970; H -0.949 0.270 1.104; H 1.362 -0.237 0.529; F -0.480 -1.324 -0.762"}}], "run_times": ["search over shapes, conformers and spins, with the learned potential OrbMol-v2, 4 runs (5 to 7 atoms): 10 to 46 s each on 4 vCPUs (AMD EPYC, Intel Xeon).", "PBE0-D3(BJ) relaxations and vibrations, in the DFT code, 4 runs (5 to 7 atoms): 10 to 3,358 s each on 4 vCPUs (AMD EPYC).", "single points in four functionals, with PBE0's charges and bond orders, in the DFT code, 6 runs (5 to 7 atoms): 12 to 308 s each on 4 vCPUs (AMD EPYC).", "PBE0 single points without and with spin–orbit coupling, in the DFT code, 4 runs (5 to 7 atoms): 2 to 40 s each on 4 vCPUs (AMD EPYC).", "CCSD(T) in a triple-zeta basis, and MP2 in a quadruple-zeta one, in the DFT code, 2 runs (7 atoms): 550 to 720 s each on 16 vCPUs (AMD EPYC).", "CCSD(T) in a triple-zeta basis, and MP2 in a quadruple-zeta one, in the DFT code, 2 runs (5 atoms): 4 to 5 s each on 4 vCPUs (AMD EPYC).", "search for the saddle point, with the learned potential OrbMol-v2 (12 atoms): 334 s on 4 vCPUs (AMD EPYC)."]}